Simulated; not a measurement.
{"material": "amorphous Y₀.₇Si₀.₃O₁N₀.₄₃ on InGaAs₂", "family": "amorphous insulators on silicon, germanium and other cubic channels", "design": {"channel": "InGaAs2", "host": "Y", "guest": "Si", "share": 0.3, "nitrogen": 0.3}, "what": "one cell of amorphous Y₀.₇Si₀.₃O₁N₀.₄₃", "formula": "Y31N19O44Si13", "method": "Quenched from the melt with the learned potential PET-MAD, which also gave the vibrations, and relaxed with its cell in r²SCAN (our DFT code). The gap with vibrations is from one snapshot, so its difference from the gap at rest is noisy. A gap is at Γ. It passes over one filled level for every 20 anions, and up to as many empty ones that are spread over fewer than ten atoms. The optical permittivity is from r²SCAN in VASP.", "check_against_measurements": {"summary": "This method failed its check, against internal photoemission from one group on 12 channels and photoemission from seven groups on silicon. Between channels, a change in the insulator's conduction edge over the channel's valence edge was 0.68 eV off (root mean square), where 0.5 was allowed and predicting no change gives 0.70. A change of insulator was 0.69 eV off for electrons, against 0.64, and 0.87 for holes, against 0.92. Without silica, both were about twice as far off as predicting no change. Against internal photoemission, the conduction edges of insulators other than silica lay 0.5 eV too low on silicon, on average, and 0.5 eV too high on germanium. Barriers for holes were 0.7 eV too high on average, and Al₂O₃'s and HfO₂'s on silicon 0.9 to 2.3 eV too high. Nine of the alloy channels weren't compared, SiGe among them. The channel's gap, which the barrier for electrons subtracts, is unchecked, as are the density, the permittivity and the bonds.", "properties": {}}, "caveats": ["By our own rule, a cell is partly crystallised if its cations' strongest Bragg peak is over half a perfect crystal's. Glassy ones have 0.15 to 0.4 of it, and some lie between.", "The hybrid's gaps of these glasses can miss those of real films by about 2 eV either way. Silica's is 9.9 eV against a measured 8.9 (Afanas'ev and Stesmans, 2000)."], "quench_ps": 13.8, "partly_crystallised": false, "density_g_cm3": 4.478, "optical_permittivity_zz": 3.988, "gap_ev": {"r2scan": 3.402, "hse06": 4.243, "dielectric_dependent_pbe0": 4.985, "dielectric_dependent_pbe0_with_vibrations": 4.767}, "cations": {"Si": {"anions_around": 4.0, "median_bond_angstrom": 1.683}, "Y": {"anions_around": 6.355, "median_bond_angstrom": 2.337}}, "largest_force_left_ev_angstrom": 0.046, "structure_from_learned_potential": {"lattice_angstrom": [[11.512, 0.0, 0.0], [0.0, 11.512, 0.0], [0.0, 0.0, 11.512]], "sites_fractional": [["Si", 0.7366, 0.4762, 0.3838], ["O", 0.3687, 0.6138, 0.0325], ["O", 0.8231, 0.4132, 0.9173], ["Si", 0.2875, 0.9743, 0.6952], ["Y", 0.4743, 0.8734, 0.2112], ["O", 0.7382, 0.3539, 0.6957], ["N", 0.1762, 0.0823, 0.0565], ["Y", 0.7855, 0.4261, 0.0998], ["O", 0.8872, 0.1147, 0.9763], ["O", 0.5119, 0.1492, 0.9392], ["O", 0.3092, 0.301, 0.4785], ["O", 0.2179, 0.3564, 0.8168], ["O", 0.179, 0.3079, 0.2016], ["N", 0.3989, 0.9451, 0.6092], ["Y", 0.2014, 0.1204, 0.2624], ["Si", 0.1017, 0.3086, 0.7501], ["Y", 0.5275, 0.5645, 0.1709], ["O", 0.954, 0.3048, 0.1054], ["Si", 0.4631, 0.5606, 0.6651], ["Y", 0.7244, 0.0623, 0.2618], ["O", 0.624, 0.9868, 0.5938], ["Si", 0.8676, 0.1905, 0.0958], ["Y", 0.526, 0.284, 0.0709], ["Y", 0.6904, 0.2411, 0.5525], ["O", 0.6329, 0.1445, 0.3945], ["O", 0.5263, 0.9282, 0.8882], ["O", 0.4555, 0.3689, 0.2244], ["Y", 0.4523, 0.4104, 0.4072], ["N", 0.0964, 0.4321, 0.4768], ["O", 0.6029, 0.4499, 0.0262], ["N", 0.1511, 0.2414, 0.6299], ["N", 0.5865, 0.7429, 0.1254], ["Y", 0.0167, 0.97, 0.1234], ["Si", 0.8847, 0.8299, 0.9556], ["O", 0.058, 0.2128, 0.8501], ["Y", 0.318, 0.5023, 0.8837], ["O", 0.7116, 0.103, 0.7885], ["N", 0.1737, 0.643, 0.822], ["N", 0.0498, 0.7562, 0.168], ["Y", 0.2212, 0.5853, 0.4483], ["Si", 0.8316, 0.8428, 0.4366], ["O", 0.1791, 0.7487, 0.368], ["Si", 0.0464, 0.6039, 0.158], ["Y", 0.4959, 0.7531, 0.9523], ["Y", 0.9163, 0.4174, 0.5744], ["Y", 0.7935, 0.9546, 0.676], ["O", 0.7542, 0.869, 0.3182], ["Y", 0.4821, 0.0646, 0.4662], ["N", 0.7244, 0.2224, 0.1109], ["O", 0.8331, 0.8953, 0.0738], ["Y", 0.6598, 0.4709, 0.8205], ["Y", 0.9873, 0.5497, 0.8671], ["Si", 0.7373, 0.6422, 0.6023], ["O", 0.9166, 0.5512, 0.1799], ["Y", 0.0153, 0.0903, 0.5373], ["O", 0.2315, 0.7293, 0.589], ["N", 0.4619, 0.4464, 0.759], ["O", 0.1214, 0.5439, 0.2679], ["O", 0.3489, 0.8567, 0.0558], ["O", 0.1686, 0.9837, 0.6134], ["N", 0.1167, 0.5524, 0.0381], ["N", 0.8635, 0.6826, 0.964], ["N", 0.7538, 0.7797, 0.5465], ["N", 0.8135, 0.6162, 0.7298], ["N", 0.6943, 0.547, 0.2647], ["O", 0.4633, 0.8481, 0.4006], ["N", 0.3075, 0.0852, 0.79], ["O", 0.8752, 0.9668, 0.4908], ["O", 0.3318, 0.3556, 0.0164], ["Y", 0.153, 0.2723, 0.0128], ["N", 0.7888, 0.8542, 0.8438], ["Y", 0.0211, 0.3787, 0.2928], ["Y", 0.3624, 0.0318, 0.9726], ["Y", 0.3486, 0.2819, 0.6857], ["O", 0.3461, 0.0367, 0.3387], ["O", 0.8805, 0.2247, 0.5685], ["Y", 0.2774, 0.4687, 0.166], ["Y", 0.7767, 0.7223, 0.1819], ["O", 0.5792, 0.0147, 0.1492], ["O", 0.8467, 0.3867, 0.3699], ["O", 0.3791, 0.5268, 0.5544], ["O", 0.3935, 0.6736, 0.7418], ["O", 0.0221, 0.8758, 0.9431], ["O", 0.3687, 0.5571, 0.3141], ["O", 0.9515, 0.0497, 0.7175], ["Si", 0.7699, 0.7027, 0.844], ["Y", 0.2639, 0.8911, 0.4565], ["O", 0.7894, 0.5527, 0.499], ["N", 0.9923, 0.3998, 0.745], ["Y", 0.0894, 0.0277, 0.8346], ["N", 0.0984, 0.9552, 0.3119], ["Y", 0.5248, 0.0611, 0.7469], ["O", 0.2517, 0.8589, 0.7853], ["Y", 0.6822, 0.0278, 0.9713], ["Si", 0.1658, 0.3051, 0.4979], ["Y", 0.5452, 0.8101, 0.5625], ["Si", 0.0665, 0.8101, 0.3087], ["N", 0.5905, 0.621, 0.6217], ["O", 0.6384, 0.6594, 0.8732], ["O", 0.6356, 0.3969, 0.4485], ["O", 0.9458, 0.7719, 0.3827], ["Si", 0.2517, 0.7209, 0.7279], ["O", 0.908, 0.1061, 0.2056], ["O", 0.1028, 0.2123, 0.4047], ["Y", 0.1912, 0.7377, 0.0006], ["Y", 0.8585, 0.2441, 0.8061], ["O", 0.5022, 0.2005, 0.6083]]}, "structure_after_r2scan": {"lattice_angstrom": [[11.186, 0.02, 0.249], [0.02, 11.692, -0.107], [0.249, -0.107, 11.606]], "sites_fractional": [["Si", 0.7368, 0.4826, 0.3828], ["O", 0.371, 0.6211, 0.0327], ["O", 0.8315, 0.4097, 0.9287], ["Si", 0.2824, 0.9612, 0.6953], ["Y", 0.4628, 0.8724, 0.2163], ["O", 0.7567, 0.3437, 0.7002], ["N", 0.1749, 0.0799, 0.0639], ["Y", 0.7841, 0.4233, 0.116], ["O", 0.898, 0.1032, 0.9831], ["O", 0.5037, 0.1459, 0.9445], ["O", 0.3383, 0.2931, 0.4684], ["O", 0.2332, 0.3591, 0.8137], ["O", 0.175, 0.2917, 0.209], ["N", 0.3955, 0.9486, 0.5966], ["Y", 0.2136, 0.104, 0.2588], ["Si", 0.1193, 0.3006, 0.7508], ["Y", 0.5136, 0.5732, 0.1635], ["O", 0.9539, 0.295, 0.1085], ["Si", 0.4763, 0.5741, 0.6638], ["Y", 0.6964, 0.0785, 0.2646], ["O", 0.6274, 0.0086, 0.5928], ["Si", 0.8656, 0.1836, 0.0993], ["Y", 0.5195, 0.2883, 0.0654], ["Y", 0.6999, 0.2333, 0.5544], ["O", 0.6044, 0.1672, 0.3992], ["O", 0.532, 0.9275, 0.887], ["O", 0.4505, 0.3695, 0.2224], ["Y", 0.477, 0.429, 0.3942], ["N", 0.1111, 0.4165, 0.4808], ["O", 0.6048, 0.4532, 0.0275], ["N", 0.1782, 0.2358, 0.6305], ["N", 0.5857, 0.7448, 0.1235], ["Y", 0.0143, 0.9681, 0.1245], ["Si", 0.8948, 0.8227, 0.9499], ["O", 0.0701, 0.2117, 0.8538], ["Y", 0.3252, 0.5018, 0.8961], ["O", 0.7096, 0.1047, 0.8002], ["N", 0.1823, 0.6312, 0.8294], ["N", 0.0676, 0.7415, 0.1704], ["Y", 0.2123, 0.5813, 0.4516], ["Si", 0.8145, 0.8672, 0.4331], ["O", 0.1284, 0.7396, 0.4006], ["Si", 0.037, 0.5938, 0.1618], ["Y", 0.5055, 0.756, 0.9491], ["Y", 0.9152, 0.4276, 0.594], ["Y", 0.7906, 0.9629, 0.6799], ["O", 0.702, 0.891, 0.346], ["Y", 0.4436, 0.1101, 0.4824], ["N", 0.7181, 0.2168, 0.1058], ["O", 0.836, 0.8768, 0.074], ["Y", 0.6758, 0.475, 0.8293], ["Y", 0.0064, 0.5331, 0.8817], ["Si", 0.7436, 0.6522, 0.5863], ["O", 0.8912, 0.5798, 0.1596], ["Y", 0.0187, 0.0975, 0.5373], ["O", 0.232, 0.7132, 0.5931], ["N", 0.4844, 0.4687, 0.7646], ["O", 0.0875, 0.5236, 0.274], ["O", 0.3468, 0.8534, 0.0589], ["O", 0.1562, 0.9741, 0.6224], ["N", 0.1193, 0.5356, 0.0464], ["N", 0.887, 0.6792, 0.934], ["N", 0.765, 0.7916, 0.5472], ["N", 0.8186, 0.6114, 0.7065], ["N", 0.6557, 0.5495, 0.2863], ["O", 0.4275, 0.8021, 0.3896], ["N", 0.2952, 0.0591, 0.8021], ["O", 0.8711, 0.9842, 0.4858], ["O", 0.3303, 0.3569, 0.0217], ["Y", 0.1518, 0.2646, 0.0204], ["N", 0.8064, 0.854, 0.8359], ["Y", 0.0156, 0.3402, 0.3208], ["Y", 0.3567, 0.0226, 0.976], ["Y", 0.372, 0.3383, 0.6673], ["O", 0.3584, 0.0224, 0.3401], ["O", 0.8966, 0.2513, 0.5072], ["Y", 0.2633, 0.4538, 0.1798], ["Y", 0.765, 0.7309, 0.1956], ["O", 0.5679, 0.0142, 0.1483], ["O", 0.835, 0.4014, 0.314], ["O", 0.3876, 0.51, 0.5662], ["O", 0.4008, 0.6791, 0.7394], ["O", 0.0336, 0.876, 0.9476], ["O", 0.3536, 0.5545, 0.3155], ["O", 0.9416, 0.0804, 0.7123], ["Si", 0.7905, 0.703, 0.8239], ["Y", 0.2568, 0.8747, 0.4575], ["O", 0.8062, 0.5624, 0.4818], ["N", 0.0029, 0.3878, 0.7467], ["Y", 0.082, 0.0272, 0.8323], ["N", 0.1077, 0.9446, 0.3039], ["Y", 0.5154, 0.0676, 0.752], ["O", 0.2479, 0.8456, 0.7783], ["Y", 0.6763, 0.0284, 0.9734], ["Si", 0.1885, 0.2951, 0.4992], ["Y", 0.5513, 0.8276, 0.5274], ["Si", 0.0583, 0.8066, 0.3037], ["N", 0.5913, 0.6411, 0.5954], ["O", 0.6539, 0.6634, 0.8644], ["O", 0.6545, 0.3972, 0.4664], ["O", 0.9087, 0.8013, 0.3389], ["Si", 0.2538, 0.7108, 0.73], ["O", 0.8946, 0.102, 0.2109], ["O", 0.1318, 0.196, 0.4114], ["Y", 0.1952, 0.732, 0.0074], ["Y", 0.8634, 0.2439, 0.8251], ["O", 0.5072, 0.2151, 0.6336]]}, "run_times": ["r²SCAN and HSE06 on the channel's crystal in our DFT code (8 atoms): 279 s on 16 vCPUs (AMD EPYC).", "melt, quench and vibrations of the glass with PET-MAD, 6 runs (107 atoms): 1,615 to 1,729 s each on 4 vCPUs (Intel Xeon).", "r²SCAN relaxation of the glass in our DFT code, 6 runs (107 atoms): 178 to 528 s each on 16 vCPUs (AMD EPYC, Intel Xeon).", "levels of the glass in our DFT code, once with HSE06 and twice with dielectric-dependent PBE0, 6 runs (107 atoms): 208 to 391 s each on 16 vCPUs (AMD EPYC, Intel Xeon).", "melt and quench of the insulator on the channel with PET-MAD, 10 runs (245 atoms): 711 to 1,423 s each on 16 vCPUs (Intel Xeon).", "r²SCAN relaxation of the stack in our DFT code, 10 runs (245 atoms): 233 to 902 s each on 16 vCPUs (AMD EPYC, Intel Xeon)."]}